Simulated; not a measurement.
{"subject": "Segregation of Sn in place of Cu to the Σ5 (310)[001] symmetric tilt boundary of CuAl2 (θ phase)", "series": ["Guests in place of Cu at the Σ5 (310)[001] symmetric tilt boundary of CuAl2 (θ phase), in which the guest changes", "Sn in place of Cu at the grain boundaries of CuAl2 (θ phase), in which the boundary changes"], "method": "Plane-wave PAW r²SCAN in our DFT code, at a cutoff of 450 eV, with no spin–orbit coupling, zero-point energy or entropy. The periodic cell has 168 sites and one guest for every 0.91 nm² of the boundary, 9.6 Å from its images. Its size is fixed, and its second boundary, whose atoms are held, is 13.4 Å away. The learned potential PET-MAD proposed forms at the boundary from 24 starts. r²SCAN relaxed 3 of those forms, mostly the likeliest to be lowest. The perfect crystal, in a cell of 96 sites, was searched likewise. Throughout, the perfect crystal included, the guest replaces one Cu atom. It may prefer another sort of site, which isn't compared here. A guest beside a vacancy wasn't tried, and a large one may lie lower there. Relaxations ran to 0.015 eV/Å, looser than the program's default, on 4 k-points with a Gaussian smearing of 0.25 eV. Each energy is a single point on 23 k-points, at a smearing of 0.15 eV, with a search for lower electronic states, extrapolated to no smearing. In those the program solves a few k-points and interpolates to the rest, which isn't its default, and the search's trials take a coarser mesh. The other cells' meshes are about as dense. The other methods are such single points on r²SCAN's lowest structures, scaled to their own volume of CuAl2: PBEsol (360 eV, lengths × 1.0011) and RPBE (360 eV, lengths × 1.0199). Neighbours are an element's atoms up to 1.25 times as far as its nearest. A Bader charge is left out where the program warned that the basins are ill-defined. A segregation energy is a form's energy less that of the guest's lowest form in the perfect crystal, so a negative one means that the boundary binds it. Whether the guest would dissolve or precipitate isn't tested.", "known_errors": "In our tests on 6 cases in conducting compounds, twice the area moved the lowest segregation energy by 0.03 eV on average (3% of the mean size, and at most 0.05 eV), and the change in the work of separation by 0.02 eV on average (2% of the mean size, and at most 0.03 eV). Harder searches on other potentials found a form over 0.05 eV lower, in the bulk or at the boundary, in 1 of 20 random cases, and on the faces in 1 of 20. The wider cells were of NiAl, RuAl and TiN, the searches were in those, ZrN and TaN, and neither had a silicide or an antisite.", "lab_check": "Too few measurements could be compared to pass or fail our segregation energies in conducting compounds. Against the only one, a loosely measured free energy in NiAl, r²SCAN bound the guest too strongly, by 438% of the measured size.", "clean_boundary": {"method": "r²SCAN", "crystal": "θ phase", "sigma": 5, "disorientation_deg": 36.87, "energy_J_m2": 0.273, "excess_volume_A": 0.07, "work_of_separation_J_m2": 2.49, "roomiest_hole_radius_A": 1.96, "roomiest_hole_radius_in_the_bulk_A": 1.85, "repeat_in_coincidence_cells": 1, "found_by": "A search of 829 trials on interatomic potentials, ranked by the learned PET-MAD, varied the grains' slide, the boundary's number of atoms and its repeat, at the crystal's composition. r²SCAN relaxed the lowest candidates, and this is the lowest of those that ended soundly, or the simplest that ties with it."}, "in_the_perfect_crystal": [{"form": "in place of Cu", "r²SCAN": {"site_without_the_guest": {"neighbours": "2 Cu at a mean 2.40 Å and 8 Al at a mean 2.56 Å", "Voronoi_volume_A3": 12.1}, "guest_to_neighbours_A": {"Cu": [2.46, 2.46], "Al": [2.79, 2.79, 2.79, 2.79, 2.79, 2.79, 2.79, 2.79]}, "guest_Voronoi_volume_A3": 15.2, "largest_move_of_the_host_A": 0.24}}], "at_the_boundary": [{"form": "in place of Cu, 2.0 Å from the plane", "such_places_per_nm2": 8.78, "r²SCAN": {"site_without_the_guest": {"neighbours": "2 Cu at a mean 2.40 Å and 8 Al at a mean 2.57 Å", "Voronoi_volume_A3": 12.3}, "guest_off_that_site_A": 0.37, "guest_to_neighbours_A": {"Cu": [2.43, 2.57], "Al": [2.68, 2.79, 2.83, 2.84, 2.89, 2.9, 2.94, 3.11]}, "guest_Voronoi_volume_A3": 16.9, "largest_move_of_the_host_A": 0.59, "guest_Bader_charge_e": -1.01, "segregation_energy_eV": -0.34}}, {"form": "in place of Cu, on the plane", "such_places_per_nm2": 4.39, "r²SCAN": {"site_without_the_guest": {"neighbours": "2 Cu at a mean 2.40 Å and 8 Al at a mean 2.57 Å", "Voronoi_volume_A3": 12.3}, "guest_to_neighbours_A": {"Cu": [2.46, 2.47], "Al": [2.76, 2.77, 2.78, 2.81, 2.82, 2.88, 2.89, 2.89]}, "guest_Voronoi_volume_A3": 15.9, "largest_move_of_the_host_A": 0.4, "guest_Bader_charge_e": -1.38, "segregation_energy_eV": -0.17}}], "lowest_form": {"segregation_energy_eV": {"r²SCAN": -0.34, "PBEsol": -0.24, "RPBE": -0.25}, "agreement": "The methods agree on the sign. In r²SCAN, PBEsol and RPBE the boundary binds the guest. They span 0.10 eV, or 29% of the largest.", "second_code": "On the same structures and the relaxations' k-points, VASP's r²SCAN differs from our DFT code's by -0.001 eV, or 0.3% of the value."}, "cohesion": {"method": "The cell is parted at a cut whose work is within 3% of the least that was found for the clean boundary, by 13 Å of vacuum, with a dipole correction, and relaxed. The change in the work of separation is the guest's energy on the faces less that in its lowest form at the boundary (Rice and Wang's measure), so a positive one strengthens it and a negative one embrittles it. This is ideal brittle parting, with no plasticity, and it matters only as far as the guest gathers there. r²SCAN relaxed 2 of the potential's forms on the faces.", "lab_check": "Too few measurements could be compared to pass or fail our changes to cohesion in conducting compounds. r²SCAN had the right sign for 0 of 2 guests that mechanical tests find to strengthen NiAl's boundaries, or for 2 of 2 with the guest left where the cut finds it. No other compound was checked.", "with_the_guest_in_its_lowest_form_on_or_just_under_either_face": {"form": "in place of Cu, 0.7 Å beyond the outermost plane of a face that ends in Al and Cu", "r²SCAN": {"site_without_the_guest": {"neighbours": "2 Cu at a mean 2.40 Å and 5 Al at a mean 2.50 Å"}, "guest_off_that_site_A": 0.93, "guest_to_neighbours_A": {"Cu": [2.54, 2.62], "Al": [2.81, 2.88, 3.14, 3.17, 3.4]}, "largest_move_of_the_host_A": 0.25, "guest_Bader_charge_e": -0.12, "change_in_work_function_eV": -0.18, "segregation_energy_eV": -2.63}, "change_in_work_of_separation_eV_per_guest": {"r²SCAN": -2.28, "PBEsol": -2.13, "RPBE": -1.94}, "at_this_coverage": {"r²SCAN": {"J_m2": -0.4, "percent_of_the_clean_work": -16.1}}, "agreement": "The methods agree on the sign. In r²SCAN, PBEsol and RPBE it lowers the work of separation of the boundary. They span 0.34 eV, or 15% of the largest."}, "with_the_guest_left_where_that_cut_finds_it": "the same form"}, "structure": {"about": "The lowest form at the boundary, relaxed in r²SCAN, in Å, from the guest outwards. The boundary is normal to z.", "cell": [[9.599, 0.0, 0.0], [-2.4, 9.489, 0.0], [0.0, 0.0, 26.702]], "atoms": "Sn 0.00 0.00 0.00; Cu -2.36 -0.12 -0.59; Cu 2.56 -0.14 -0.25; Al 1.60 -1.12 1.83; Al 1.63 2.27 0.00; Al -1.21 1.63 -1.98; Al -0.97 1.45 2.24; Al 1.41 -2.45 -0.58; Al -1.08 -1.77 -2.02; Al 1.37 0.11 -2.60; Al -1.00 -1.94 2.22; Al -3.20 -0.40 1.65; Cu 0.26 -0.18 3.72; Cu 0.27 3.57 1.73; Al -3.40 2.09 0.03; Al -0.97 3.87 -0.52; Al -3.46 -2.36 -0.54; Al 1.51 2.04 3.41; Al -0.98 -4.15 0.23; Al 1.32 3.30 -2.45; Cu -2.13 -0.17 3.77; Al 3.80 1.19 1.74; Al 1.42 -3.76 1.78; Al 3.73 1.49 -1.83; Cu 0.12 1.77 -4.07; Al -3.55 0.08 -2.66; Al -1.06 -0.46 -4.33; Cu 0.16 -3.98 -2.07; Cu -2.17 3.56 1.71; Al 3.75 -1.69 -1.92; Al 1.36 -2.35 -3.67; Cu 2.68 -0.16 3.73; Cu -4.70 -0.14 -0.26; Cu 2.67 3.56 1.76; Al 4.15 -1.82 1.78; Al 1.43 -2.40 4.13; Cu -2.24 -3.98 -2.09; Cu -2.30 1.79 -4.14; Cu 2.52 1.78 -4.07; Cu 2.58 -3.98 -2.10; Al -3.44 2.05 3.41; Al -3.29 -3.72 1.74; Al -3.50 3.31 -2.44; Al -0.95 1.45 5.27; Al -0.97 -4.38 3.35; Al -3.45 -2.38 -3.71; Al -1.07 4.02 -3.79; Al -0.94 3.84 4.00; Al 3.85 -4.18 0.21; Al 3.74 -0.48 -4.32; Al -0.97 -1.75 5.37; Al -3.38 -2.37 4.01; Al -1.04 -3.69 -4.36; Al 1.34 0.19 -5.67; Cu -4.57 -0.18 3.68; Cu -4.56 3.52 1.72; Al 1.45 0.07 5.96; Cu 0.17 -2.06 -5.91; Cu -4.69 1.79 -4.08; Al 3.86 -4.21 3.27; Al 3.73 4.02 -3.78; Al -3.47 0.17 -5.68; Cu -2.23 -2.06 -5.94; Al 3.84 1.44 5.26; Cu 4.96 -3.96 -2.08; Al 1.35 3.41 -5.62; Al -1.05 2.05 -6.31; Al 3.82 3.84 4.01; Cu 2.57 -2.06 -5.92; Al 3.85 -1.72 5.36; Al 1.44 3.27 5.83; Al 3.76 -3.70 -4.36; Al -3.37 0.08 5.95; Cu 0.22 -4.02 5.57; Al -5.74 3.89 -0.52; Cu -2.18 -4.00 5.56; Cu 2.64 -4.00 5.55; Al -3.46 3.43 -5.63; Al -3.38 3.25 5.84; Al -1.01 -0.40 -7.44; Al 3.74 2.05 -6.30; Al 1.43 -2.37 7.13; Al 1.38 -4.29 -6.20; Cu 0.23 1.73 7.47; Al -0.97 -0.51 7.74; Cu -2.17 1.73 7.47; Cu 4.96 -2.07 -5.93; Cu 2.63 1.74 7.47; Al -3.37 -2.36 7.12; Al -3.43 -4.29 -6.20; Al 1.39 1.42 -8.04; Al -0.96 3.96 7.22; Al 3.79 -0.40 -7.44; Al 1.39 -1.78 -8.13; Al -1.02 -3.58 -7.57; Cu 5.03 -3.98 5.55; Al 3.83 -0.50 7.74; Cu 0.19 3.67 -7.87; Al -0.98 -3.73 7.81; Al -3.41 1.42 -8.05; Cu -4.57 1.73 7.48; Cu -2.22 3.68 -7.88; Al -3.42 -1.78 -8.14; Cu 2.58 3.68 -7.87; Al 1.43 0.16 9.08; Al 3.78 -3.58 -7.58; Al 3.83 -3.72 7.80; Cu 0.22 -2.08 9.34; Al -1.01 2.05 -9.38; Cu 0.23 -0.15 -9.66; Al -3.37 0.16 9.08; Al 1.43 3.37 9.03; Cu -2.17 -2.08 9.35; Cu -4.61 3.67 -7.87; Cu -2.22 -0.15 -9.66; Cu 2.63 -2.08 9.35; Al -0.98 2.02 9.70; Cu 2.58 -0.15 -9.66; Al -5.78 3.96 7.21; Al -3.37 3.36 9.03; Al 3.79 2.05 -9.38; Al -0.99 -2.34 -10.01; Al 1.40 -4.16 -9.41; Al 3.82 2.02 9.70; Al 1.43 -4.31 9.61; Cu -4.57 -0.15 -9.66; Cu 5.03 -2.08 9.35; Al -3.40 -4.16 -9.41; Al -0.98 -0.41 10.85; Al 1.41 3.91 -10.13; Al 3.81 -2.34 -10.01; Al -3.38 -4.31 9.61; Al -3.39 3.91 -10.13; Al 3.82 -0.41 10.85; Al -0.98 -3.61 10.99; Al 1.42 1.40 11.45; Al -0.99 0.33 -11.65; Al 1.42 -1.79 11.55; Al 1.41 1.49 -11.65; Al 1.41 -1.50 -11.65; Cu 0.22 3.66 11.28; Al -3.38 1.40 11.45; Cu -2.18 3.65 11.28; Cu 2.62 3.65 11.28; Al -3.38 -1.79 11.55; Al -0.99 3.40 -11.65; Al 3.82 -3.61 10.99; Al -3.39 1.49 -11.65; Al -3.39 -1.50 -11.65; Al 3.81 0.33 -11.65; Cu 0.21 -3.84 -11.65; Cu -2.20 -3.84 -11.65; Cu 2.60 -3.84 -11.65; Cu -4.58 3.66 11.28; Al 3.81 3.40 -11.65; Al -0.98 2.04 12.79; Cu 0.23 -0.15 13.07; Cu 5.01 -3.84 -11.65; Cu -2.22 -0.15 13.07; Cu 2.58 -0.15 13.07; Al 3.82 2.04 12.79; Al -0.99 -2.34 -13.29; Al 1.41 -4.18 12.82; Al 1.41 3.91 -13.16; Cu -4.57 -0.15 13.07; Al -3.39 -4.18 12.82; Al 3.81 -2.34 -13.29; Al -3.39 3.91 -13.16"}, "run_times": ["relaxations with the learned potential PET-MAD, which propose the guest's sites, 3 runs (96 to 168 atoms): 113 to 257 s each on 16 vCPUs (AMD EPYC, Intel Xeon).", "r²SCAN relaxation in our DFT code, 12 runs (96 to 168 atoms): 84 to 830 s each on 8 vCPUs (AMD EPYC, Intel Xeon).", "r²SCAN single point, with a search for lower electronic states, in our DFT code, 2 runs (96 atoms): 375 to 402 s each on 8 vCPUs (AMD EPYC).", "PBEsol stresses of the perfect crystal, for its lattice, in our DFT code (6 atoms): 51 s on 16 vCPUs (AMD EPYC).", "PBEsol single point, with a search for lower electronic states, in our DFT code, 2 runs (96 atoms): 158 to 172 s each on 8 vCPUs (AMD EPYC, Intel Xeon).", "RPBE stresses of the perfect crystal, for its lattice, in our DFT code (6 atoms): 49 s on 16 vCPUs (AMD EPYC).", "RPBE single point, with a search for lower electronic states, in our DFT code, 2 runs (96 atoms): 138 to 148 s each on 8 vCPUs (AMD EPYC).", "r²SCAN single point, with a search for lower electronic states, in our DFT code, 5 runs (168 atoms): 457 to 1,295 s each on 16 vCPUs (AMD EPYC, AMD EPYC 9755, Intel Xeon).", "PBEsol single point, with a search for lower electronic states, in our DFT code, 3 runs (168 atoms): 178 to 804 s each on 16 vCPUs (AMD EPYC, AMD EPYC 9R45, Intel Xeon).", "RPBE single point, with a search for lower electronic states, in our DFT code, 3 runs (168 atoms): 336 to 449 s each on 16 vCPUs (AMD EPYC, Intel Xeon, Intel Xeon 6975P-C).", "PBEsol single point, with a search for lower electronic states, in our DFT code (168 atoms): 22 s on one H100.", "RPBE single point, with a search for lower electronic states, in our DFT code (168 atoms): 30 s on one H100."]}